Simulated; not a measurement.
{"formula": "Sn4Te3S", "space_group": "R-3m", "property": "orbital make-up of the electronic states", "method": {"name": "r²SCAN+rVV10, with Löwdin's projections of the states", "program": "our DFT code", "known_error": "In our tests on 61 crystals, our DFT code and VASP agreed within 0.05 eV on a centre and 1 point on a share nine times in ten, but another choice of orbitals often changes a share by 10 to 60% of itself, and typically moves a centre by 0.1 eV, or by 0.3 for an early metal's d and 0.7 for a metal's p."}, "notes": ["Our DFT code projects the states on free atoms' orbitals, made orthogonal by Löwdin's method, and our own script averages over energy, so counts and shares are approximate.", "A shell's centre is the mean energy of the middle 80% of its filled states, over all its element's atoms, and its marks are the means around their 10% and 90% points. Its count includes its share of the bonds, so a formally empty shell has one too.", "Energies are from the Fermi level, and states are counted down to −17 eV. A shell may have gaps between its marks, so its centre is a mean and needn't be a level. Weight in a distant band can pull a mark far out, and the centre too.", "Densities of states are of both spins, and are converged to about 5%, except beside narrow peaks and in dips. Those at the Fermi level are averaged over about 0.1 eV, so beside a steep edge they take in its tail.", "The rest of the states lies in shells that aren't named, such as most elements' outer s, or in no orbital, as between the atoms.", "These states are calculated without spin–orbit coupling, which would split Sn 5p and Te 5p.", "The remaining notes are on the crystal's structure and ground state.", "The ground state's two gaps alone don't show whether spin–orbit coupling has inverted the bands."], "caution": "The crystal's structure or ground state is in some doubt; see the notes after the results.", "values": {"filled_shells": {"Sn 5s": {"electrons_per_atom": 1.9, "centre_eV": -6.72, "lower_mark_eV": -9.8, "upper_mark_eV": -1.5}, "Sn 5p": {"electrons_per_atom": 1.9, "centre_eV": null, "lower_mark_eV": null, "upper_mark_eV": -1.8}, "Te 5s": {"electrons_per_atom": 1.8, "centre_eV": -11.97, "lower_mark_eV": -12.8, "upper_mark_eV": -8.1}, "Te 5p": {"electrons_per_atom": 4.3, "centre_eV": -3.48, "lower_mark_eV": -7.1, "upper_mark_eV": -1.4}, "S 3p": {"electrons_per_atom": 4.6, "centre_eV": -3.94, "lower_mark_eV": -7.1, "upper_mark_eV": -1.7}}, "states_at_the_fermi_level_per_eV_per_atom": 0.005, "mean_states_per_eV_per_atom_in_ranges_from_the_fermi_level": {"−1.5 to 0 eV": 0.29, "−0.3 to 0 eV": 0.003, "0 to 0.3 eV": 0.082, "0 to 1.5 eV": 0.54}, "shares_at_the_fermi_level_percent": {"Sn 5p": 63, "Te 5s": 13, "Te 5p": 8, "Sn 5s": 6, "S 3p": 2, "the rest": 8}, "states_at_the_fermi_level_per_eV_per_atom_of_its_element": {"Sn 5s": 0.001, "Sn 5p": 0.006, "Te 5s": 0.002, "Te 5p": 0.001, "S 3p": 0.001}}, "structure": {"cell": {"a": 4.385, "c": 42.671}, "sites": [["Sn", "6c", 0, 0, 0.1317], ["Sn", "6c", 0, 0, 0.3772], ["Te", "3a", 0, 0, 0], ["Te", "6c", 0, 0, 0.2455], ["S", "3b", 0, 0, 0.5]], "relaxed_in": "r²SCAN+rVV10", "starting_structure": "a calculated one from the Alexandria database"}, "ground_state": {"method": "r²SCAN+rVV10", "program": "our DFT code", "energy_above_hull_meV_per_atom": 38, "magnetic_order": "none"}, "notes_on_the_results": {"notes": ["Part of Sn 5p lies far down, among the s bands, which pull its lower mark down to −11.8 eV, and can pull its centre too, which comes out at −4.58 eV, so neither is given as a value.", "Within 1.5 eV of the Fermi level the density of states, per eV and atom and averaged over about 0.1 eV, is highest (0.84) at +1.05 eV. It stays above half of that from +0.33 to +1.48 eV. Within 1.5 eV of the Fermi level it is lowest (0.001) at −0.10 eV.", "The remaining notes are on the crystal's structure and ground state.", "The ground state's bands, in r²SCAN+rVV10, touch or overlap only slightly, and that functional can close a real gap."]}, "run_times": {"this_property": ["Our DFT code, r²SCAN+rVV10 single point with density of states (8 atoms, 9×9×9 k-mesh, 17×17×17 k-mesh for the density of states): 48 s on 16 vCPUs (Intel Xeon)."]}}